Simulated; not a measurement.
{"step": "H2O* + Cl* → HCl* + OH*", "face": "η₂-CuAl(001)", "about": "Part of a network of reactions for the thermal atomic layer deposition of CuAl on itself. The slab was cut from the crystal at rev-vdW-DF2's lattice (a = 12.064, b = 4.085, c = 6.914 Å), and is 11.3 Å thick, with its lowest 70% of atoms held and Al and Cu outermost. That cell is monoclinic, with β = 124.9°. In rev-vdW-DF2 it had the lowest surface energy of 43 endings of 6 low-index faces that aren't polar, each in its smallest cell, at chemical potentials midway between those of the film's equilibria with its two neighbouring solids. In rev-vdW-DF2's tests of this slab with Cl, CO and an adatom, a finer k-mesh than the energies' moved an energy of adsorption by up to 0.02 eV (1.6%), a wider cell (where the site was the same) by 0.01 eV (1.1%), and more held layers by 0.05 eV (3.6%), where the percentages are of those energies' mean size. The film is taken to be this form of the crystal, though it may grow in another, or be amorphous.", "method": "Plane-wave PAW DFT in our DFT code. rev-vdW-DF2 made the structures and vibrations, from starts that learned potentials proposed, and r²SCAN+rVV10, optB88-vdW and RPBE are single points on those structures. optB88-vdW is close kin to rev-vdW-DF2, so their agreement shows little, and RPBE has no dispersion, so it binds large fragments too weakly. A star marks what is adsorbed. Each fragment is alone in its cell on a clean face, where a film that grows is crowded and rough. Energies are electronic, with no zero-point energy unless they say so. The slab is Al60Cu55, with its lowest 80 atoms held, in a cell of 1.23 nm² by 27.5 Å, with a dipole correction. Its k-mesh is 2×2 shifted for structures and 3×3 shifted for energies, which are extrapolated from a Gaussian smearing of 0.2 eV. Each energy had a search for lower electronic states. rev-vdW-DF2's also tested for a magnet, and the other methods have spin only where it found one. Wavenumbers are with the slab held still, so by the reduced mass the stretch of a bond to one of its atoms is too low, by up to about half where that atom is much the lighter. Reactants and products are each at their lowest found, and apart, from runs that aren't among those timed here. Atoms count as bonded within 1.22 times the sum of their covalent radii plus 0.1 Å, and hollows of different stacking aren't told apart.", "search": "The learned potential PET-MAD began 18 scans and 40 guesses with the bonds half made, and refined the lowest, which it also tried at 24 other places. Another learned potential climbed from 32 copies of the lowest tops. DFT tried 4 of the lowest paths, and a lower one may exist. Moves between sites and conformers are taken to be faster than the step. One calculator jumped between all these structures, which is the likely cause of any warning on its trajectory's energy.", "known_errors": ["Against 15 barriers of small molecules on Ru, Rh, Ir and NiAl, derived from measurements (three are those of functionals that match molecular beams, one of them RPBE), the mean absolute error was 0.41 eV (46% of the mean size) in rev-vdW-DF2, 0.50 (55%) in r²SCAN+rVV10, 0.35 (39%) in optB88-vdW and 0.16 (18%) in RPBE. On average rev-vdW-DF2 put the 7 from the gas 0.56 eV (77%) too low, the 5 splittings on the surface 0.29 eV (31%) too low and the 3 recombinations 0.28 eV (22%) too high. In rev-vdW-DF2, 29 differences between them of over 0.2 eV (0.87 on average) were 58% off, and 86% had the right sign. So rev-vdW-DF2 missed our pass mark (0.2 eV and 25%, with differences under 50% off and 85% right in sign). RPBE met it. Trends between faces are barely tested. No measured case had a halogen, a precursor or a large ligand, or was on Mo or a silicide.", "A random 162 steps were searched again on PET-MAD alone, about three times as hard and from another seed. In rev-vdW-DF2 its top was over 0.1 eV lower (about 14% of a typical barrier) in 24, and that much higher in 11. Only 10 of the lower ones were converged saddles that lead to the products, and those were at most 0.5 eV lower.", "As a test of the program alone, VASP made r²SCAN+rVV10 single points on the same structures for 1099 steps of smaller fragments without spin. Its barriers differed from our DFT code's by a mean 0.004 eV (0.6% of their mean size), and by at most 0.03."], "outcome": "The top is a saddle that was converged on DFT's forces, with a negative curvature along its mode. DFT relaxations from its two sides gave the structures before and after it. Those could stop at 0.05 eV/Å, so either may be a shelf and no true minimum.", "top_above_the_reactants_eV": {"rev-vdW-DF2": 1.01, "r²SCAN+rVV10": 1.13, "optB88-vdW": 0.97, "RPBE": 0.94, "range": "0.19 eV, 19% of their mean size (0.16 eV without RPBE)"}, "reaction_energy_eV": {"rev-vdW-DF2": 0.77, "r²SCAN+rVV10": 0.95, "optB88-vdW": 0.74, "RPBE": 0.88, "range": "0.21 eV, 25% of their mean size (0.21 eV without RPBE)", "signs": "agree"}, "rates": {"about": "By transition-state theory, at kT/h over the highest in free energy of the top and the two sides, with no tunnelling, diffusion or count of equivalent paths. Where two fragments meet, a constant is per site, and is to be multiplied by both coverages. The adsorbate's atoms vibrate harmonically on a rigid slab, with imaginary modes and those under 50 cm⁻¹ raised to that, which understates the entropy of what is loosely bound.", "°C": [200, 300, 400], "forward": {"rev-vdW-DF2_zero_point_change_to_the_top_eV": -0.14, "rev-vdW-DF2_prefactor_over_the_top_at_300_°C_per_s": "7.9e+13", "log10_rate_constant_per_s": {"rev-vdW-DF2": [4.6, 6.3, 7.5], "r²SCAN+rVV10": [3.3, 5.2, 6.6], "optB88-vdW": [5.0, 6.6, 7.8], "RPBE": [5.0, 6.5, 7.6], "range": [1.7, 1.4, 1.2], "range_without_RPBE": [1.7, 1.4, 1.2]}}, "backward": {"rev-vdW-DF2_zero_point_change_to_the_top_eV": -0.01, "rev-vdW-DF2_prefactor_over_the_top_at_300_°C_per_s": "7.9e+13", "log10_rate_constant_per_s": {"rev-vdW-DF2": [11.4, 11.9, 12.3], "r²SCAN+rVV10": [12.0, 12.4, 12.7], "optB88-vdW": [11.5, 12.0, 12.3], "RPBE": [13.0, 13.1, 13.1], "range": [1.6, 1.2, 0.8], "range_without_RPBE": [0.6, 0.5, 0.4]}}}, "in_rev-vdW-DF2": {"apart": {"H2O*": "O to 1 Al", "Cl*": "Cl to 1 Al", "HCl*": "Cl to 1 Al", "OH*": "O to 2 Al"}, "along_the_path": {"before": {"eV_against_the_top_on_the_structures_mesh": -1.24, "parting_O1–H3_Å": 1.01, "forming_H3–Cl4_Å": 2.12, "bonded": "O to 1 Al; Cl to 1 Al"}, "top": {"eV_against_the_top_on_the_structures_mesh": 0.0, "parting_O1–H3_Å": 3.42, "forming_H3–Cl4_Å": 1.3, "bonded": "O to 1 Al"}, "after": {"eV_against_the_top_on_the_structures_mesh": -0.06, "parting_O1–H3_Å": 4.4, "forming_H3–Cl4_Å": 1.34, "bonded": "O to 1 Al"}}, "at_the_top": {"bonds_to_the_slab_Å": {"O1–Al(s)": [1.75]}, "own_bonds_Å": {"O1–H2": 0.97, "H3–Cl4": 1.3}, "bader_charge_e": -0.9, "bader_charges_e": {"O1": -1.4, "H2": 0.54, "H3": 0.28, "Cl4": -0.33}, "work_function_eV": {"clean": 4.09, "with_it": 4.06}, "largest_move_of_a_slab_atom_Å": 0.37, "wavenumbers_cm-1": "207i 40 46 60 99 104 148 299 560 655 2663 3739", "structure_Å": "O1 0.00 0.00 1.90; H2 -0.40 -0.40 2.70; H3 3.33 -0.63 2.31; Cl4 3.46 -1.85 2.77; Al(s) -0.45 -0.60 0.32"}}, "notes_on_the_results": {"doubts": ["The minimum just before the top, with the reactants side by side, lies 0.23 eV below them apart, so the barrier from there is that much higher."]}, "run_times": ["a search for a fragment's poses with the learned potential PET-MAD (118 atoms): 144 s on 16 vCPUs (AMD EPYC).", "a search for a step's saddles with the learned potential PET-MAD (119 atoms): 2,005 s on 16 vCPUs (AMD EPYC).", "rev-vdW-DF2 search for a saddle and its ends in our DFT code, with the learned potential PET-MAD choosing the steps, 2 runs (119 atoms): 436 to 1,674 s each on 16 vCPUs (AMD EPYC, Intel Xeon).", "rev-vdW-DF2 relaxation of a slab in our DFT code (115 atoms): 109 s on 16 vCPUs (Intel Xeon).", "rev-vdW-DF2 single point on a slab in our DFT code, with a search for lower electronic states, 3 runs (115 to 119 atoms): 61 to 725 s each on 16 vCPUs (Intel Xeon).", "r²SCAN+rVV10 single point on a slab in our DFT code, with a search for lower electronic states, 2 runs (115 to 119 atoms): 171 to 341 s each on 16 vCPUs (AMD EPYC, Intel Xeon).", "optB88-vdW single point on a slab in our DFT code, with a search for lower electronic states, 2 runs (115 to 119 atoms): 64 to 266 s each on 16 vCPUs (AMD EPYC, Intel Xeon).", "RPBE single point on a slab in our DFT code, with a search for lower electronic states, 2 runs (115 to 119 atoms): 43 to 53 s each on 16 vCPUs (AMD EPYC).", "searches for saddles and their ends with a learned potential, and not DFT (119 atoms): 43 s on one shared H100.", "rev-vdW-DF2 force constants of an adsorbate by finite differences in our DFT code (119 atoms): 1,018 s on 16 vCPUs (Intel Xeon)."]}